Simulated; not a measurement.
{"formula": "CsAlCl4", "space_group": "Pnma", "property": "band gap", "method": {"name": "HSE06, without phonons or spin–orbit coupling, but for the values that name the coupling", "program": "dft"}, "structure": {"cell": {"a": 11.567, "b": 6.985, "c": 9.224}, "sites": [["Cs", "4c", 0.1799, 0.25, 0.1698], ["Al", "4c", 0.0736, 0.25, 0.6935], ["Cl", "4c", 0.2226, 0.25, 0.5555], ["Cl", "4c", 0.4148, 0.25, 0.9251], ["Cl", "8d", 0.0832, 0.0032, 0.8316]], "relaxed_in": "r²SCAN+rVV10", "starting_structure": "a measured one from the Crystallography Open Database"}, "values": {"band_gap_eV": 6.98, "gap_type": "direct", "valence_top_at": "Γ", "conduction_bottom_at": "Γ", "least_direct_gap_eV": 6.98, "band_gap_with_spin_orbit_eV": 6.97}, "ground_state": {"method": "r²SCAN+rVV10", "program": "dft", "energy_above_hull_meV_per_atom": 0, "band_gap_eV": 6.23, "magnetic_order": "none"}, "notes_on_the_results": {"notes": ["The gap with spin–orbit coupling is HSE06's, less the 0.01 eV that the coupling takes from the gap in r²SCAN on this structure."], "on_the_method": {"known_error": "In our tests on 19 halides to which it gave over 6 eV, HSE06 was 2 eV narrower than the measured gap on average."}}, "run_times": {"this_property": ["HSE06 single point with band energies (24 atoms, 8 k-points, bands at 4 k-points): 23 s on 32 vCPUs (AMD EPYC).", "r²SCAN single point (24 atoms, 18 k-points): 14 s on 4 vCPUs (AMD EPYC).", "r²SCAN single point (24 atoms, 48 k-points): 9 s on 16 vCPUs (AMD EPYC).", "r²SCAN single point with band energies (24 atoms, 18 k-points, bands at 44 k-points): 17 s on 16 vCPUs (AMD EPYC).", "r²SCAN single point with band energies (24 atoms, 18 k-points, bands at 4 k-points): 12 s on 4 vCPUs (AMD EPYC).", "r²SCAN+SOC single point with band energies (24 atoms, 18 k-points, with a search for the band edges over many further k-points): 33 s on 16 vCPUs (AMD EPYC).", "Together these used 30 vCPU-minutes.", "Of these, the runs added for a study of the band edges with spin–orbit coupling (methods run: r²SCAN, r²SCAN+SOC) used 17 vCPU-minutes.", "A calculation may also rest on runs that weren't added for it."]}}